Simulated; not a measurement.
{"formula": "KYW2O8", "space_group": "C2/c", "property": "band gap under pressure", "method": {"name": "r²SCAN, from cells of slightly less and more volume with the shape and atoms relaxed, at 0 K", "program": "dft", "known_error": "In our tests of r²SCAN on nine mostly stiff crystals without moments, the gap's dE/d ln V was on average 1.0 eV from the measured one and its dE/dP 7 meV per GPa, though a soft crystal's error per GPa can be many times that."}, "notes": ["The slopes leave out spin–orbit coupling, which can change them.", "The remaining notes are on the crystal's structure and ground state.", "In a wide-gap oxide of Ti, V, Nb, Ta, Mo or W, the gap in r²SCAN is typically 0 to 15% below the measured edge of absorption, by our tests."], "caution": "Some of these results are doubtful; see the notes after them.", "structure": {"cell": {"a": 10.662, "b": 10.365, "c": 7.551, "beta": 130.82}, "sites": [["K", "4e", 0, 0.2009, 0.25], ["Y", "4e", 0, 0.7722, 0.25], ["W", "8f", 0.1966, 0.5007, 0.736], ["O", "8f", 0.0236, 0.3919, 0.9707], ["O", "8f", 0.126, 0.0812, 0.6881], ["O", "8f", 0.1912, 0.4245, 0.4435], ["O", "8f", 0.2253, 0.1573, 0.126]], "relaxed_in": "r²SCAN", "starting_structure": "a calculated one from the Materials Project"}, "values": {"gap_slope_with_pressure_meV_per_GPa": -0.1, "gap_slope_with_log_volume_eV": 0.01, "least_direct_gap_slope_with_log_volume_eV": 0.5, "hydrostatic_bulk_modulus_GPa": 101}, "ground_state": {"method": "r²SCAN", "program": "dft", "energy_above_hull_meV_per_atom": 0, "band_gap_eV": 4.11, "band_gap_with_spin_orbit_eV": 4.09, "magnetic_order": "none"}, "notes_on_the_results": {"notes": ["With 2% less and more volume (steps of 0.02 in ln V), and the shape and atoms relaxed, the pressure changes by +2.14 and −1.88 GPa, which is a bulk modulus of 101 GPa. Each 1% of volume changes a by 0.48%, b by 0.29% and c by 0.40%, and the angles too.", "The r²SCAN gap changes by −3 meV when squeezed and by −3 meV when stretched, so dE/d ln V is 0.01 eV and dE/dP is −0.1 meV per GPa. The two sides differ, so that slope is rough.", "The least direct gap changes by −10 meV when squeezed and by +10 meV when stretched, so its dE/d ln V is 0.50 eV and its dE/dP is −5.0 meV per GPa.", "A slope of under 1 eV in the volume is within the method's error, so even its sign is unsure.", "The remaining notes are on the crystal's structure and ground state.", "Learned potentials relaxed some other structures of this formula and put them higher, and DFT didn't calculate them, so one may still be lower."]}, "run_times": {"this_property": ["r²SCAN relaxation in a fixed cell, 9 runs (24 atoms, 5×5×5 k-mesh): from 12 s (3 steps) to 33 s (6 steps) on 16 vCPUs (AMD EPYC), summing to 3.5 min.", "r²SCAN single point with band energies, 3 runs (24 atoms, 3×3×3 k-mesh, bands at 51 k-points): 10 to 11 s each on 16 vCPUs (AMD EPYC), summing to 31 s.", "Together these used 64 vCPU-minutes."]}}